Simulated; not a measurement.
{"film": "amorphous In–Ga–Zn oxide (In:Ga:Zn = 3:1:1)", "defect": "one H in an oxygen vacancy", "method": "Plane-wave PAW DFT in VASP 6.6.1, with the potentials In_d, Ga_d_GW, Zn, O and H, at 450 eV, in a periodic amorphous cell of about 72 metal atoms, made self-consistent at the one k-point (¼, ¼, ¼). Each run begins with a rough one in PBEsol, which in a charged cell gives a BRMIX warning, as it starts from neutral atoms. Every run is a single point at a structure that r²SCAN relaxed in our DFT code, in a cell that a learned potential had quenched. A defect's structure is a minimum from a search about one site. It needn't be the lowest there, nor its charge the stable one. The cell has one defect for about 100 O, and a uniform background cancels any charge. Its O are matched to the perfect film's by the least movement, which also names any vacant site, and a distance from the defect is from the nearest of that site and its H. r²SCAN and LAK are meta-GGAs, and HSE06 is a screened hybrid. A quadrupole coupling, as NMR sees it, is C_Q = eQV_zz/h, where V_zz is the largest principal value in size of the electric field gradient at the nucleus, with the atoms at rest and no spin. η is that tensor's asymmetry, from 0 to 1, and near 1 the sign of C_Q means little. Q is 2.85783 for ²H, −25.58 for ¹⁷O, 772 for ¹¹⁵In, 107 for ⁷¹Ga and 122 for ⁶⁷Zn, in mb (Pyykkö, Mol. Phys. 116, 1328, 2018), the last good to 8%. The cores are frozen, so their polarisation is left out. The atoms described are any H, any hydroxyl's O, the nearest metal to any H on metal and, where electrons are trapped, the nearby metal or pair of metals whose spheres gain most s electrons in r²SCAN. Beside an H, those must also match the metals that hold the electrons in our DFT code. If that leaves no O or no metal, the most changed one is added, which is that within 4 Å whose 1s level the defect moves most, up or down. In, Ga and Zn count as bonded to O within 2.65, 2.35 and 2.5 Å, and to H within 2.45, 2.2 and 2.25, and H to O within 1.3.", "film's_making": "The film is modelled by 8 cubic, periodic and stoichiometric cells of 168 atoms, with no surface and no hydrogen of their own. A learned potential cooled each from a melt, at 10 K/ps from 1,900 to 700 K, at no pressure. r²SCAN relaxed the cells to zero pressure, though a cube keeps a shear stress of about 1 GPa, and aged them: it put a vacancy (neutral, and +2) or a proton at each O, or a hydride beside each metal atom, relaxed, undid that and relaxed again, and kept any form that was over 0.04 eV lower with no O–O or metal–metal bond. A wider search can still find lower ones. A sputtered or ALD film isn't made so, and its structure may differ.", "known_errors": "Against PySCF's r²SCAN with all electrons in 11 small molecules, the gradients at In, Ga and Zn were on average 10 to 12% too small with the usual potentials, and 2 to 4% with semicore ones, which free the next s and p shells. With either they were about 4% too small at O, and 3% too large at H. In four cells of amorphous InGaZnO₄, semicore potentials raised In's by 10%, Ga's by 9% and Zn's by 4%. No value here is corrected for that. In five defects' cells with the usual potentials, a cutoff of 600 eV or four k-points moved an element's in r²SCAN by under 1% on average. No larger cell was tried, and no second code has repeated a film.", "lab_check": "Against seven measured couplings of Zn, Ga and O in crystalline oxides and hydroxides, r²SCAN's median miss was 20%, which misses our bar of 15%, LAK's 20% and HSE06's 18%. r²SCAN's were 20 to 26% too small at three Ga, 43% at the one Zn, and up to 17% too large at three O. With semicore potentials, which we tried afterwards, its median miss was 18%. We found none at In or H, or in a film.", "series": "Quadrupole couplings: single H atoms in oxygen vacancies in amorphous In–Ga–Zn oxide (In:Ga:Zn = 3:1:1)", "cell": {"name": "cell 8, site 108", "atoms_with_no_defect": "In42 Ga14 Zn14 O98", "side_Å": 12.97, "film's_density_g/cm³": 6.27}, "charge": "−1", "hydrogen_is": "H on metal", "metals_about_the_vacant_site_in_the_perfect_film": "In2Zn2", "atoms_within_4_Å_of_the_defect_or_described_below,_by_their_numbers_in_this_cell,_xyz_in_Å": "the vacant site: -0.40 0.05 -0.37; H 167: 0.00 0.00 0.00; Zn 65: 0.93 1.10 -0.69; In 38: -1.58 -1.40 0.80; Zn 66: -1.98 1.01 -1.68; O 134: -2.74 -0.09 -0.34; O 129: -0.34 2.26 -1.79; In 22: -0.70 -2.06 -1.93; O 72: 0.14 -2.57 0.76; O 154: -0.96 -0.15 -3.13; O 108: -0.43 2.24 1.94; O 114: 1.52 -0.08 2.65; O 104: 2.10 2.21 0.42; O 117: 2.04 0.85 -2.32; O 81: 3.07 -1.20 0.56; Zn 56: -0.06 0.93 3.23; In 20: 3.18 0.69 1.33; In 9: 1.70 -2.24 2.12; O 149: 1.29 -2.77 -1.88; In 29: 0.24 1.62 -3.73; O 85: -1.87 -1.78 2.82; O 98: -3.07 1.15 2.28", "about_this_form": ["A wider search in r²SCAN has since found a lower form at this site and charge.", "In r²SCAN this form's highest filled level lies over the conduction edge or within 0.3 eV of it, so in a larger cell the band may take its electrons.", "Its H is bonded as at charge +1, and metals nearby trap the two further electrons. Except in Ga-rich films with no In, such forms nearly always lie over their site's form at +1 in HSE06, even with the Fermi level at the conduction edge."], "nuclei": [{"nucleus": "²H of atom 167", "is": "an H on metal", "neighbours_(and_how_many_O_each_metal_has)": "Zn at 1.60 Å (3 O), In at 2.25 Å (4 O); nearest O at 2.68 and 2.77 Å", "C_Q_MHz": {"r²SCAN": 0.072, "LAK": 0.074, "HSE06": 0.073}, "η": {"r²SCAN": 0.04, "LAK": 0.05, "HSE06": 0.05}}, {"nucleus": "¹⁷O of atom 81", "is": "the most changed O within 4 Å", "neighbours_(and_how_many_O_each_metal_has)": "Ga at 1.80 Å (4 O), In at 2.04 Å (5 O), In at 2.32 Å (6 O)", "from_the_defect_Å": 3.34, "in_the_perfect_film": "Ga at 1.86 Å (4 O), In at 2.10 Å (5 O), In at 2.21 Å (5 O), In at 2.54 Å (6 O)", "moved_from_there_Å": 0.24, "in_the_perfect_film_in_r²SCAN": {"C_Q_MHz": 3.78, "η": 0.88}, "C_Q_MHz": {"r²SCAN": -4.42, "LAK": -4.09, "HSE06": -4.65}, "η": {"r²SCAN": 0.73, "LAK": 0.74, "HSE06": 0.71}}, {"nucleus": "⁶⁷Zn of atom 65", "is": "the nearest metal to an H on metal", "neighbours": "O at 1.96, 1.99 and 2.04 Å; H at 1.60 Å; nearest metal In at 3.06 Å", "from_the_defect_Å": 1.6, "in_the_perfect_film": "O at 1.91, 1.93, 1.95 and 2.09 Å; nearest metal In at 2.81 Å", "moved_from_there_Å": 0.94, "in_the_perfect_film_in_r²SCAN": {"C_Q_MHz": 29.2, "η": 0.36}, "C_Q_MHz": {"r²SCAN": 19.5, "LAK": 19.8, "HSE06": -20.5}, "η": {"r²SCAN": 0.99, "LAK": 0.98, "HSE06": 0.98}}, {"nucleus": "¹¹⁵In of atom 22", "is": "a metal with a share of the trapped electrons", "neighbours": "O at 2.11, 2.27 and 2.28 Å; nearest metal In at 2.94 Å", "from_the_defect_Å": 2.64, "in_the_perfect_film": "O at 2.03, 2.09, 2.09, 2.21 and 2.35 Å; nearest metal Zn at 3.01 Å", "moved_from_there_Å": 2.39, "s_electrons_gained_in_r²SCAN": 0.26, "in_the_perfect_film_in_r²SCAN": {"C_Q_MHz": 291, "η": 0.74}, "C_Q_MHz": {"r²SCAN": -243, "LAK": 246, "HSE06": -258}, "η": {"r²SCAN": 0.97, "LAK": 0.96, "HSE06": 0.99}}], "other_atoms_within_4_Å": {"columns": "the atom (and its neighbours), its distance from the defect in Å, C_Q in MHz in the perfect film in r²SCAN, the same here in r²SCAN, LAK and HSE06, and η here in r²SCAN", "rows": ["In 38 (4 O and 1 H, was 5 O) 2.20 281 274 273 291 0.76", "Zn 66 (4 O) 2.27 29.7 -25.9 -26.3 -27.0 0.77", "O 134 (In2Zn) 2.35 3.90 5.38 4.96 5.61 0.40", "O 129 (In2Zn2, was In2Zn) 2.63 4.13 2.73 2.54 2.86 0.20", "O 72 (In3, was In4) 2.68 2.64 5.89 5.45 6.21 0.40", "O 154 (In2GaZn, was InGaZn) 2.83 -3.26 1.56 1.38 1.67 0.61", "O 108 (In2Zn, was In2Zn2) 3.00 2.26 4.41 4.05 4.62 0.29", "O 114 (In2GaZn) 3.06 -1.28 -1.06 -1.04 -1.06 0.08", "O 104 (In2Zn2) 3.08 3.49 3.52 3.34 3.64 0.78", "O 117 (InZn3, was InZn2) 3.20 4.87 -2.49 -2.31 -2.59 0.57", "Zn 56 (3 O) 3.36 48.8 45.9 47.0 46.4 0.23", "In 20 (5 O) 3.51 196 217 213 229 0.81", "In 9 (6 O) 3.52 185 178 175 189 0.95", "O 149 (In3) 3.58 5.24 5.26 4.88 5.37 0.04", "In 29 (6 O, was 5 O) 3.77 229 246 243 258 0.78", "O 85 (In3) 3.83 5.44 5.39 4.93 5.73 0.44", "O 98 (In3) 3.91 3.72 4.31 4.09 4.48 0.48"]}, "run_times": ["r²SCAN ground state, with core levels and field gradients, in VASP, 2 runs (168 atoms): 690 to 850 s each on 16 vCPUs (AMD EPYC).", "LAK ground state, with core levels and field gradients, in VASP (168 atoms): 828 s on 16 vCPUs (AMD EPYC).", "HSE06 ground state, with core levels and field gradients, in VASP (168 atoms): 3,240 s on 16 vCPUs (AMD EPYC)."]}